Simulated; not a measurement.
{"conductor": "PdSi (MnP type)", "space_group": "Pnma (62)", "shape": "a free-standing wire along [001]", "atoms_in_the_bare_cut's_repeat": "Pd14Si14", "nominal_diameter_nm_at_r²SCAN's_lattice": 0.93, "series": ["The wires of PdSi (MnP type) along [001]"], "about": "The ballistic conductance counts the channels that are open along the current, with the atoms at rest. It's the most that this perfect periodic structure could pass, with ideal contacts, and isn't a resistivity: a real line conducts far less once it's longer than a mean free path, and roughness can scatter its surface's states most.", "method": "Plane-wave PAW DFT in VASP, in r²SCAN, PBEsol, RPBE and PBEsol+SOC, at 450 eV, with the datasets Si and Pd, about 11 Å of vacuum and no dipole correction. The structure is r²SCAN's, and in PBEsol and RPBE it's scaled evenly to that method's own bulk volume, without being relaxed again. PBEsol+SOC adds spin–orbit coupling to PBEsol's converged potential, without further self-consistency. The self-consistent run, which gives the work function, has a Gaussian smearing of 0.06 eV, and k-points that span 60 Å or more. In its fixed potential we took the bands and their slopes at 33 k-points in r²SCAN, on a mesh that is 3 times as fine near the Fermi level. Our own script then continued each level linearly across its cell of that mesh, found the chemical potential at 300 K, and averaged the number of open channels over the electrons' energies. The bulk's values are calculated likewise, along the same direction. The nominal diameter and cross-section are those of a cylinder that holds the conductor's atoms at the bulk's mean volume for an atom. The excess energy is at 0 K, over as much of the bulk crystal as its atoms make. 1 fΩ m² is 10⁻¹⁵ Ω m², and one quantum is 77.5 µS.", "structure_found_by": "Of the round cuts of about this diameter through the crystal, we took the one that breaks the fewest bonds for its girth and keeps near the formula, by a count of bonds and not by DFT. It keeps r²SCAN's bulk lattice along its axis, in the shortest repeat. PBEsol relaxed all its atoms, both as cut and from a shaken start with no symmetry. The shaken one ended no lower, to within 9 meV, so r²SCAN then relaxed the other. Longer repeats and other packings weren't searched, so it needn't be the lowest form, and a real wire might reconstruct or break up. r²SCAN's relaxation has 0.1 eV of smearing, and k-points that span 80 Å or more. With those it also tried a start with parallel moments and one with mixed signs. No moment of 0.1 μB stayed that lowers the cell by 3 meV, so the final runs start with no spin. r²SCAN was also searched again with its final run's settings, from parallel and mixed moments, and the lowest settled state is taken if it's over 3 meV lower, in that method alone and with no further relaxation.", "tests": "Our sums gave free electrons' exact conductance within 1% in one, two and three dimensions, but they can miscount at a node or a small gap, usually upwards, unless the mesh there is very fine. Several metals' bulk conductances are within about 1% of those that a second code, our DFT code, gave by another method, and CoSi's and CuAl2's within 3%. A finer mesh moved most tested bulks' by at most about 1%. In six wires, of Cu, Ru, Mo, NiAl, CoSi and NbAs, a cutoff of 600 eV, 5 Å more vacuum or denser k-points in the self-consistent run moved r²SCAN's conductance by at most 1.3%, its excess energy by 0.2% and its work function by 0.09 eV (2%). Two other settings matter more. ", "lab_check": "The conductance hasn't been checked against measurements. The work functions missed our check, on 24 clean faces of ten elements, in films of 1.5 nm or more, against Derry, Kern and Worth's recommended values (as arXiv:1902.07811 quotes them). On average r²SCAN's were 0.28 eV (5.9%) off, PBEsol's 0.20 eV (4.2%) and RPBE's 0.41 eV (8.7%), mostly too low, where our mark was 5%. Their changes between faces were 38 to 43% off, against a mark of 35%, though about 89% had the right sign.", "doubts": ["Some of these results are doubtful; see the notes after them."], "results": {"r²SCAN": {"ballistic_conductance_along": {"[001]": {"in_quanta_of_2e2_over_h": 1.99, "per_area_of_the_cross_section_per_fOhm_m2": 0.229, "the_bulk's_per_fOhm_m2": 0.457, "over_the_bulk's": 0.5, "quanta_with_the_chemical_potential_shifted_by_eV": {"-0.2": 1.88, "-0.1": 1.99, "+0.1": 1.92, "+0.2": 2.7}, "conductivity_over_the_bulk's_if_all_states_had_one_lifetime": 0.222}}, "density_of_states_at_the_chemical_potential_per_eV_and_atom_of_the_conductor": 0.194, "the_bulk's_density_of_states": 0.25, "work_function_eV": 4.46, "excess_energy_eV_per_atom": 0.627, "excess_energy_per_nominal_surface_J_m2": 1.57}, "PBEsol": {"lengths_scaled_by": 0.9943, "ballistic_conductance_along": {"[001]": {"in_quanta_of_2e2_over_h": 1.99, "per_area_of_the_cross_section_per_fOhm_m2": 0.231, "the_bulk's_per_fOhm_m2": 0.463, "over_the_bulk's": 0.498, "quanta_with_the_chemical_potential_shifted_by_eV": {"-0.2": 1.97, "-0.1": 1.97, "+0.1": 1.88, "+0.2": 2.6}, "conductivity_over_the_bulk's_if_all_states_had_one_lifetime": 0.207}}, "density_of_states_at_the_chemical_potential_per_eV_and_atom_of_the_conductor": 0.221, "the_bulk's_density_of_states": 0.26, "work_function_eV": 4.48, "excess_energy_eV_per_atom": 0.685, "excess_energy_per_nominal_surface_J_m2": 1.74}, "RPBE": {"lengths_scaled_by": 1.0116, "ballistic_conductance_along": {"[001]": {"in_quanta_of_2e2_over_h": 1.99, "per_area_of_the_cross_section_per_fOhm_m2": 0.224, "the_bulk's_per_fOhm_m2": 0.442, "over_the_bulk's": 0.506, "quanta_with_the_chemical_potential_shifted_by_eV": {"-0.2": 1.87, "-0.1": 1.97, "+0.1": 2.03, "+0.2": 2.62}, "conductivity_over_the_bulk's_if_all_states_had_one_lifetime": 0.223}}, "density_of_states_at_the_chemical_potential_per_eV_and_atom_of_the_conductor": 0.212, "the_bulk's_density_of_states": 0.273, "work_function_eV": 4.33, "excess_energy_eV_per_atom": 0.495, "excess_energy_per_nominal_surface_J_m2": 1.21}, "PBEsol+SOC": {"lengths_scaled_by": 0.9943, "ballistic_conductance_along": {"[001]": {"in_quanta_of_2e2_over_h": 1.99, "per_area_of_the_cross_section_per_fOhm_m2": 0.231, "the_bulk's_per_fOhm_m2": 0.462, "over_the_bulk's": 0.501, "quanta_with_the_chemical_potential_shifted_by_eV": {"-0.2": 1.99, "-0.1": 1.96, "+0.1": 1.98, "+0.2": 2.62}, "conductivity_over_the_bulk's_if_all_states_had_one_lifetime": 0.206}}, "density_of_states_at_the_chemical_potential_per_eV_and_atom_of_the_conductor": 0.228, "the_bulk's_density_of_states": 0.261}}, "agreement_on_the_conductance_per_area": {"[001]": {"range_across_methods_as_percent_of_their_mean": 3, "it_is": "below the bulk's in every method"}}, "inside_the_wire": {"about": "In r²SCAN. The shares of the conductance along [001] weigh each state by its projections on the atoms' spheres, which favour d orbitals.", "a_bond_joins_atoms_of_the_ideal_cut_within_A": 2.93, "percent_of_the_bulk's_bonds_lost": 27, "mean_change_in_a_bond's_length_percent": -1.0, "widest_distance_across_between_nuclei_A": 8.2, "percent_of_atoms_that_lost_a_bond": 75, "percent_of_the_conductance_on_those": 81}, "structure_in_r²SCAN": {"repeat_A": [[6.1375, 0.0, 0.0]], "currents'_directions": {"[001]": [1.0, 0.0, 0.0]}, "atoms_A": [["Pd", 1.251, 5.078, 8.51], ["Si", 5.712, 5.191, 10.297], ["Si", 3.499, 5.12, 7.447], ["Pd", 4.977, 3.48, 8.45], ["Si", 2.697, 3.313, 9.536], ["Pd", 4.982, 6.768, 8.404], ["Si", 2.667, 6.962, 9.443], ["Pd", 2.16, 5.195, 11.219], ["Si", 0.421, 3.601, 6.568], ["Pd", 4.405, 3.24, 11.218], ["Si", 0.387, 6.974, 6.474], ["Pd", 4.342, 7.156, 11.157], ["Pd", 1.176, 2.029, 8.296], ["Pd", 1.924, 5.397, 5.701], ["Si", 5.741, 1.719, 10.029], ["Si", 3.257, 2.209, 7.146], ["Pd", 4.388, 3.736, 5.656], ["Si", 0.309, 4.032, 12.522], ["Pd", 1.1, 8.326, 8.306], ["Pd", 4.446, 6.59, 5.534], ["Si", 0.307, 6.446, 12.448], ["Pd", 1.425, 2.341, 11.316], ["Si", 5.66, 8.668, 9.986], ["Si", 2.86, 7.616, 6.898], ["Si", 4.253, 5.228, 12.588], ["Si", 6.028, 5.07, 4.506], ["Pd", 1.435, 8.074, 11.189], ["Pd", 1.933, 2.543, 5.278]]}, "notes_on_the_results": {"doubts": ["An atom moved by 1.3 Å from the ideal cut, so this has partly rebuilt itself, and may no longer have the named faces or the crystal's packing."]}, "run_times": ["r²SCAN relaxation of a bulk crystal, in VASP, 2 runs (8 atoms): 133 to 293 s each on 16 vCPUs (AMD EPYC).", "r²SCAN bands of a bulk crystal, in VASP (8 atoms): 978 s on 32 vCPUs (AMD EPYC).", "PBEsol relaxation of a bulk crystal, in VASP, 2 runs (8 atoms): 43 to 218 s each on 16 vCPUs (Intel Xeon).", "PBEsol bands of a bulk crystal, in VASP (8 atoms): 445 s on 32 vCPUs (AMD EPYC).", "RPBE relaxation of a bulk crystal, in VASP, 2 runs (8 atoms): 90 to 262 s each on 16 vCPUs (AMD EPYC, Intel Xeon).", "RPBE bands of a bulk crystal, in VASP (8 atoms): 380 s on 32 vCPUs (AMD EPYC).", "PBEsol bands with spin–orbit coupling of a bulk crystal, in VASP (8 atoms): 1,431 s on 32 vCPUs (AMD EPYC).", "PBEsol relaxation of a wire, in VASP, which ended unfinished, 2 runs (28 atoms): 1,325 to 2,061 s each on 32 vCPUs (AMD EPYC).", "PBEsol relaxation of a wire, in VASP, 2 runs (28 atoms): 402 to 712 s each on 32 vCPUs (AMD EPYC).", "r²SCAN relaxation of a wire, in VASP (28 atoms): 2,903 s on 32 vCPUs (AMD EPYC).", "r²SCAN single point of a wire, in VASP, 4 runs (28 atoms): 569 to 1,445 s each on 32 vCPUs (AMD EPYC, Intel Xeon).", "r²SCAN bands of a wire, in VASP (28 atoms): 1,486 s on 32 vCPUs (AMD EPYC).", "r²SCAN single point of a bulk crystal, in VASP (8 atoms): 352 s on 16 vCPUs (Intel Xeon).", "PBEsol bands of a wire, in VASP (28 atoms): 908 s on 32 vCPUs (AMD EPYC).", "PBEsol single point of a bulk crystal, in VASP (8 atoms): 123 s on 16 vCPUs (AMD EPYC).", "RPBE bands of a wire, in VASP (28 atoms): 1,100 s on 32 vCPUs (AMD EPYC).", "RPBE single point of a bulk crystal, in VASP (8 atoms): 82 s on 16 vCPUs (AMD EPYC).", "PBEsol bands with spin–orbit coupling of a wire, in VASP (28 atoms): 3,481 s on 32 vCPUs (AMD EPYC)."]}